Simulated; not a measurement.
{"formula": "HfW2O8", "space_group": "P-3m1", "property": "phonon spectrum", "method": {"name": "harmonic phonons by finite displacements in r²SCAN+rVV10", "program": "Our DFT code for the forces and phonopy 4.13 for the interpolation, with our own scripts for the force constants and sums", "known_error": "In our tests of r²SCAN, 11 of 136 crystals with a measured structure had an imaginary mode, and in 7 crystals whose lowest mode was at 20i to 73i cm⁻¹, VASP's lay within 9 cm⁻¹ of it."}, "notes": ["The force constants are from frozen waves at 4 distinct wavevectors, on a superlattice that is at least 11 Å across.", "The LO–TO splitting is from Born charges and ε∞ found by perturbation theory in our DFT code with r²SCAN.", "The zone's boundary is listed only where a wave doubles the cell.", "A negative frequency is an imaginary one.", "The values leave out spin–orbit coupling.", "The remaining notes are on the crystal's structure and ground state.", "In a wide-gap oxide of Ti, V, Nb, Ta, Mo or W, the gap in r²SCAN+rVV10 is typically 0 to 15% below the measured edge of absorption, by our tests.", "With spin–orbit coupling a gap in r²SCAN+rVV10 is usually too narrow, so it needn't be nearer the real one than the gap without."], "caution": "Some of these results are doubtful; see the notes after them.", "structure": {"cell": {"a": 5.896, "c": 5.618}, "sites": [["Hf", "1a", 0, 0, 0], ["W", "2d", "1/3", "2/3", 0.3063], ["O", "2d", "1/3", "2/3", 0.6127], ["O", "6i", 0.1665, 0.8335, 0.2066]], "relaxed_in": "r²SCAN+rVV10", "starting_structure": "a calculated one from the Open Quantum Materials Database"}, "values": {"has_imaginary_modes": true, "most_imaginary_frequency_cm-1": -20, "most_imaginary_at": "L", "highest_frequency_cm-1": 1059, "optical_frequencies_at_gamma_cm-1": [25, 25, 110, 134, 134, 138, 148, 148, 172, 182, 187, 187, 289, 289, 303, 336, 336, 338, 338, 347, 347, 349, 788, 788, 814, 814, 901, 950, 1021, 1059], "frequencies_at_zone_boundary_cm-1": {"L": [-20, 50, 66, 70, 109, 110, 130, 144, 148, 159, 188, 190, 201, 201, 214, 261, 270, 278, 279, 309, 338, 342, 354, 359, 362, 788, 797, 819, 910, 919, 1012, 1024, 1041], "A": [32, 39, 39, 57, 57, 110, 121, 135, 135, 158, 158, 172, 185, 196, 196, 276, 276, 284, 284, 340, 353, 359, 359, 364, 364, 789, 789, 814, 814, 938, 1005, 1026, 1059], "M": [35, 53, 59, 78, 93, 111, 117, 144, 145, 181, 187, 198, 200, 207, 217, 264, 273, 294, 297, 316, 323, 334, 340, 360, 378, 790, 792, 817, 919, 925, 1018, 1023, 1044]}, "dispersion_cm-1": {"(ζ, 0, 0)": {"ζ = 0": [0, 0, 0, 25, 25, 110, 134, 135, 138, 148, 148, 172, 182, 187, 241, 289, 299, 303, 336, 336, 338, 341, 347, 347, 349, 788, 814, 814, 901, 950, 988, 1021, 1059], "ζ = 1/8*": [-9, 11, 33, 37, 50, 108, 130, 140, 143, 147, 149, 180, 184, 187, 238, 286, 299, 302, 328, 331, 335, 337, 345, 351, 359, 789, 810, 814, 904, 946, 992, 1022, 1057], "ζ = 1/4*": [16, 30, 51, 63, 78, 102, 128, 134, 146, 157, 164, 188, 190, 197, 229, 279, 288, 303, 317, 321, 330, 338, 340, 356, 369, 789, 802, 816, 909, 938, 1002, 1023, 1053], "ζ = 1/2": [35, 53, 59, 78, 93, 111, 117, 144, 145, 181, 187, 198, 200, 207, 217, 264, 273, 294, 297, 316, 323, 334, 340, 360, 378, 790, 792, 817, 919, 925, 1018, 1023, 1044]}, "(ζ, ζ, 0)": {"ζ = 0": [0, 0, 0, 25, 25, 110, 134, 135, 138, 148, 148, 172, 182, 187, 241, 289, 299, 303, 336, 336, 338, 341, 347, 347, 349, 788, 814, 814, 901, 950, 988, 1021, 1059], "ζ = 1/24*": [-9, 10, 14, 32, 36, 109, 132, 136, 142, 147, 148, 175, 183, 187, 240, 288, 300, 302, 334, 335, 337, 338, 347, 348, 354, 788, 813, 814, 902, 949, 989, 1021, 1058], "ζ = 1/3*": [45, 71, 71, 91, 91, 111, 133, 133, 138, 174, 196, 196, 207, 223, 223, 246, 274, 274, 301, 310, 333, 333, 349, 349, 385, 795, 800, 800, 922, 922, 1024, 1024, 1038], "ζ = 1/2": [35, 53, 59, 78, 93, 111, 117, 144, 145, 181, 187, 198, 200, 207, 217, 264, 273, 294, 297, 316, 323, 334, 340, 360, 378, 790, 792, 817, 919, 925, 1018, 1023, 1044]}, "(0, 0, ζ)": {"ζ = 0": [0, 0, 0, 25, 25, 110, 134, 134, 138, 148, 148, 172, 187, 187, 190, 289, 289, 336, 336, 338, 338, 347, 347, 348, 349, 788, 788, 814, 814, 950, 1002, 1024, 1059], "ζ = 1/12*": [-7, -7, 7, 31, 31, 110, 135, 135, 137, 148, 148, 172, 188, 188, 189, 287, 287, 328, 328, 345, 345, 347, 348, 348, 350, 788, 788, 814, 814, 949, 1003, 1024, 1059], "ζ = 1/4*": [19, 19, 20, 48, 48, 110, 131, 136, 136, 150, 150, 172, 187, 192, 192, 279, 279, 308, 308, 343, 352, 354, 354, 358, 358, 789, 789, 814, 814, 944, 1004, 1025, 1059], "ζ = 1/2": [32, 39, 39, 57, 57, 110, 121, 135, 135, 158, 158, 172, 185, 196, 196, 276, 276, 284, 284, 340, 353, 359, 359, 364, 364, 789, 789, 814, 814, 938, 1005, 1026, 1059]}}, "density_of_states": {"bin_width_cm-1": 100, "percent_of_modes": [14, 25, 17, 20, 0, 0, 0, 5, 6, 5, 9], "percent_imaginary": 1.0}, "mean_frequency_cm-1": null, "zero_point_energy_meV_per_atom": null, "vibrational_entropy_J_per_K_mol_atoms": null, "isochoric_heat_capacity_J_per_K_mol_atoms": null}, "ground_state": {"method": "r²SCAN+rVV10", "program": "our DFT code", "energy_above_hull_meV_per_atom": 77, "magnetic_order": "none"}, "notes_on_the_results": {"notes": ["There are imaginary modes at 1 of the 4 wavevectors that were calculated. The lowest calculated mode is 20i cm⁻¹ at L. It has 37% of its kinetic energy on Hf, 36% on O and 27% on W. O moves furthest. So the crystal would probably distort at 0 K, unless zero-point motion prevents it. Heat can make such a structure stable, which harmonic phonons can't show. The interpolation between the waves goes down to 35i cm⁻¹, which may be its own error.", "The optical frequencies at Γ are without the shift of the longitudinal modes, which takes none above the highest.", "The sums over the modes don't count as values, since they need every mode to be real. With every imaginary mode, which is 1.0% of all, taken as a real one of the same size, the sums over the zone give a mean frequency of 377 cm⁻¹, a zero-point energy of 70.2 meV per atom, and at 298 K an entropy of 24.3 and a heat capacity of 18.6 J/(K·mol of atoms). The lowest gap in the spectrum runs from 385 to 788 cm⁻¹.", "The dispersion's lines are in the reciprocal axes of the conventional cell, and run from Γ up to the wave that doubles the primitive cell. A point with * is interpolated, which is least sure for the lowest branches, and can make a real mode imaginary. At ζ = 0 the longitudinal modes have their shift for that direction. Here the interpolation may well make the lowest modes too soft."]}, "run_times": {"this_property": ["Our DFT code, r²SCAN+rVV10 single point, 11 runs (11 atoms, 4×4×4 k-mesh): 15 to 28 s each on 4 vCPUs (AMD EPYC), summing to 4.5 min.", "Our DFT code, r²SCAN+rVV10 single point, 27 runs (22 atoms, 32 k-points): 9 to 15 s each on 16 vCPUs (AMD EPYC), summing to 5.2 min.", "Our DFT code, r²SCAN DFPT permittivity and Born charges with their ground state (11 atoms, 4×4×4 k-mesh, further k-points of its own for the field's response): 8 s on 16 vCPUs (AMD EPYC).", "phonopy, phonon spectrum and thermal properties from given force constants (11 atoms): 3 s on 4 vCPUs (AMD EPYC).", "phonopy, phonon density of states from given force constants (11 atoms): 2 s on 4 vCPUs (AMD EPYC).", "phonopy, phonon dispersion from given force constants (11 atoms): 1 s on 4 vCPUs (AMD EPYC).", "Together these used 1.7 vCPU-hours."]}}